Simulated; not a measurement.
{"formula": "Zn3InGaO6", "space_group": "R3m", "property": "dielectric response", "method": {"name": "r²SCAN perturbation theory, at 0 K", "program": "dft", "known_error": "In our tests against measurements, in r²SCAN, electronic permittivities of main-group and closed-shell compounds were typically 4% too high (65 crystals), and static ones under 20 were 4% off (85, mostly measured at room temperature)."}, "notes": ["The indices and the reflectance, at normal incidence, hold well below the gap and above the vibrations, and the polarisability is by Clausius and Mossotti's relation. A single permittivity is a mean over directions, and the single index and the reflectance follow from the mean electronic permittivity. The principal indices are listed lowest first, and the birefringence is their spread.", "Tensors have x along a and y in the plane of a and b, and a Born tensor is that of the atom at its site's listed position, with a row for each direction of the field. An element's sites are numbered in the structure's order.", "The listed frequencies are harmonic, at Γ and transverse, with each degenerate set given once. Stability away from Γ wasn't calculated.", "The static permittivity is for a cell that keeps its shape, so it leaves out any part from a piezoelectric strain.", "The remaining notes are on the crystal's structure and ground state.", "The gap of an oxide of Zn, Cd, In or tetravalent Sn in r²SCAN is often half the real one."], "caution": "Some of these results are doubtful; see the notes after them.", "values": {"static_permittivity": 10.2, "electronic_permittivity": 4.12, "ionic_permittivity": 6.1, "refractive_index": 2.03, "principal_refractive_indices": [2.027, 2.03, 2.03], "birefringence": 0.003, "reflectance_below_the_gap": 0.115, "electronic_polarisability_Å3_per_formula_unit": 15.7, "static_permittivity_tensor": [[9.59, 0, 0], [0, 9.59, 0], [0, 0, 11.5]], "electronic_permittivity_tensor": [[4.12, 0, 0], [0, 4.12, 0], [0, 0, 4.11]], "born_charges_e": [{"site": "Zn1", "mean": 2.17, "tensor": [[2.03, 0, 0], [0, 2.03, 0], [0, 0, 2.45]]}, {"site": "Zn2", "mean": 2.13, "tensor": [[2.03, 0, 0], [0, 2.03, 0], [0, 0, 2.34]]}, {"site": "Zn3", "mean": 2.14, "tensor": [[2.11, 0, 0], [0, 2.11, 0], [0, 0, 2.2]]}, {"site": "In", "mean": 3.14, "tensor": [[3.47, 0, 0], [0, 3.47, 0], [0, 0, 2.47]]}, {"site": "Ga", "mean": 3.02, "tensor": [[2.84, 0, 0], [0, 2.84, 0], [0, 0, 3.39]]}, {"site": "O1", "mean": -2.13, "tensor": [[-2.28, 0, 0], [0, -2.28, 0], [0, 0, -1.84]]}, {"site": "O2", "mean": -2.1, "tensor": [[-2.1, 0, 0], [0, -2.1, 0], [0, 0, -2.09]]}, {"site": "O3", "mean": -2.08, "tensor": [[-2.01, 0, 0], [0, -2.01, 0], [0, 0, -2.24]]}, {"site": "O4", "mean": -2.08, "tensor": [[-2.01, 0, 0], [0, -2.01, 0], [0, 0, -2.24]]}, {"site": "O5", "mean": -2.1, "tensor": [[-2.05, 0, 0], [0, -2.05, 0], [0, 0, -2.21]]}, {"site": "O6", "mean": -2.11, "tensor": [[-2.04, 0, 0], [0, -2.04, 0], [0, 0, -2.24]]}], "infrared_active_frequencies_cm-1": [54, 69, 100, 133, 146, 162, 242, 251, 342, 350, 358, 388, 417, 424, 485, 559, 573, 579, 621, 638], "permittivity_that_each_adds": [0.22, 0.0, 0.0, 0.41, 0.02, 0.04, 0.23, 0.02, 0.11, 1.75, 1.51, 0.53, 0.56, 0.25, 0.23, 0.01, 0.01, 0.2, 0.01, 0.0], "other_optical_frequencies_cm-1": [], "highest_polar_longitudinal_frequency_cm-1": 639}, "structure": {"cell": {"a": 3.288, "c": 41.393}, "sites": [["Zn", "3a", 0, 0, 0], ["Zn", "3a", 0, 0, 0.1243], ["Zn", "3a", 0, 0, 0.5197], ["In", "3a", 0, 0, 0.2599], ["Ga", "3a", 0, 0, 0.3955], ["O", "3a", 0, 0, 0.0624], ["O", "3a", 0, 0, 0.1719], ["O", "3a", 0, 0, 0.3481], ["O", "3a", 0, 0, 0.4431], ["O", "3a", 0, 0, 0.5671], ["O", "3a", 0, 0, 0.9528]], "relaxed_in": "r²SCAN", "starting_structure": "a calculated one from the Materials Project"}, "ground_state": {"method": "r²SCAN", "program": "dft", "energy_above_hull_meV_per_atom": 14, "magnetic_order": "none"}, "notes_on_the_results": {"notes": ["The k-mesh may be coarse for the vibrations. It wasn't refined further, since a small error in their forces would change the static permittivity by under 4%.", "Of the 6.10 that the ions add to the mean permittivity, 1.75 comes from the vibration at 350 cm⁻¹ (kinetic energy 82% O and 17% In), 1.51 from that at 358 cm⁻¹ (66% O and 31% Ga) and 0.56 from that at 417 cm⁻¹ (87% O and 11% Zn). The lowest vibration that adds 0.1 or more is at 54 cm⁻¹ (46% In, 22% Zn, 18% O and 14% Ga), and adds 0.22. The polar vibrations' mean frequency, weighted by what each adds and taken over inverse squares, is 207 cm⁻¹.", "The lowest optical vibration's kinetic energy is 46% In, 22% Zn, 18% O and 14% Ga, and the highest one's 94% O."]}, "run_times": {"this_property": ["r²SCAN DFPT Γ-point phonons, permittivity and Born charges with their ground state (11 atoms, 128 k-points, 128-point k-mesh for the density and further k-points of its own for the field's response): 62 s on 16 vCPUs (AMD EPYC)."]}}